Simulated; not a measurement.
{"formula": "Li3ScBr6", "space_group": "C2", "property": "orbital make-up of the electronic states", "method": {"name": "r²SCAN+rVV10, with Löwdin's projections of the states", "program": "our DFT code", "known_error": "In our tests on 61 crystals, our DFT code and VASP agreed within 0.05 eV on a centre and 1 point on a share nine times in ten, but another choice of orbitals often changes a share by 10 to 60% of itself, and typically moves a centre by 0.1 eV, or by 0.3 for an early metal's d and 0.7 for a metal's p."}, "notes": ["Our DFT code projects the states on free atoms' orbitals, made orthogonal by Löwdin's method, and our own script averages over energy, so counts and shares are approximate.", "A shell's centre is the mean energy of the middle 80% of its filled states, over all its element's atoms, and its marks are the means around their 10% and 90% points. Its count includes its share of the bonds, so a formally empty shell has one too.", "Energies are from the valence-band top, and states are counted down to −17 eV. A shell may have gaps between its marks, so its centre is a mean and needn't be a level. Weight in a distant band can pull a mark far out, and the centre too.", "The shares of the highest filled and the lowest empty state are means over any states that are degenerate with them. Those within 0.3 eV can differ, since a flatter band nearby can outweigh that state.", "The rest of the states lies in shells that aren't named, such as most elements' outer s, or in no orbital, as between the atoms. Most metals' empty p shells aren't projected on, so their neighbours' counts and shares take in part of that weight.", "The d shell of Sc is wide enough to take in part of the neighbours' states, so its weight in the filled states can be too high.", "These states are calculated without spin–orbit coupling, which would split Br 4p.", "The remaining notes are on the crystal's structure and ground state.", "The gap of a halide in r²SCAN+rVV10 is typically 25 to 35% too narrow, by our tests."], "structure": {"cell": {"a": 6.688, "b": 11.506, "c": 6.684, "beta": 109.54}, "sites": [["Li", "2a", 0, 0, 0], ["Li", "2a", 0, 0.3384, 0], ["Li", "2b", 0, 0.5076, 0.5], ["Sc", "2a", 0, 0.67, 0], ["Br", "4c", 0.2375, 0.5064, 0.2472], ["Br", "4c", 0.245, 0.8336, 0.2387], ["Br", "4c", 0.246, 0.6658, 0.7618]], "relaxed_in": "r²SCAN+rVV10", "starting_structure": "a calculated one, made by putting other elements into a structure from the Materials Project or the Crystallography Open Database and relaxing it with the learned potential PET-OMat"}, "values": {"filled_shells": {"Sc 3d": {"electrons_per_atom": 1.5, "centre_eV": null, "lower_mark_eV": null, "upper_mark_eV": -1.0}, "Br 4p": {"electrons_per_atom": 5.6, "centre_eV": -1.42, "lower_mark_eV": -2.7, "upper_mark_eV": -0.3}}, "shares_within_0.3_eV_of_the_valence_band_top_percent": {"Br 4p": 99, "Sc 3d": 1, "the rest": 1}, "shares_within_0.3_eV_of_the_conduction_band_bottom_percent": {"Sc 3d": 88, "Br 4p": 9, "the rest": 3}, "shares_of_the_highest_filled_state_percent": {"Br 4p": 99, "the rest": 1}, "shares_of_the_lowest_empty_state_percent": {"Sc 3d": 89, "Br 4p": 6, "the rest": 5}}, "ground_state": {"method": "r²SCAN+rVV10", "program": "our DFT code", "energy_above_hull_meV_per_atom": 3, "magnetic_order": "none"}, "notes_on_the_results": {"notes": ["Part of Sc 3d lies far down, among the s bands, which pull its lower mark down to −8.8 eV, and can pull its centre too, which comes out at −2.07 eV, so neither is given as a value."]}, "run_times": {"this_property": ["Our DFT code, r²SCAN+rVV10 single point with density of states (10 atoms, 100 k-points, 900-point k-mesh for the density of states): 47 s on 16 vCPUs (Intel Xeon)."]}}